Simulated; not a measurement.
{"step": "Ru(acac)2(CO)2* + H* → Ru(acac)(CO)2* + Hacac*", "abbreviations": {"Hacac": "acetylacetone (enol), C5H8O2", "acac": "acetylacetonate, C5H7O2"}, "face": "Ru(10-11)", "about": "Part of a network of reactions for the thermal atomic layer deposition of Ru on itself. The slab was cut from the crystal at rev-vdW-DF2's lattice (a = 2.711, c = 4.276 Å), and is 6.5 Å thick, with its lowest 50% of atoms held. In rev-vdW-DF2 its surface energy is 10% above that of the lowest face that was tried, (0001). In rev-vdW-DF2's tests of this slab with Cl, CO and an adatom, a finer k-mesh than the energies' moved an energy of adsorption by up to 0.02 eV (1.0%), a wider cell (where the site was the same) by 0.008 eV (0.4%), and more held layers by 0.09 eV (4.8%), where the percentages are of those energies' mean size.", "method": "Plane-wave PAW DFT in our DFT code. rev-vdW-DF2 made the structures and vibrations, from starts that learned potentials proposed, and r²SCAN+rVV10, optB88-vdW and RPBE are single points on those structures. optB88-vdW is close kin to rev-vdW-DF2, so their agreement shows little, and RPBE has no dispersion, so it binds large fragments too weakly. A star marks what is adsorbed. Each fragment is alone in its cell on a clean face, where a film that grows is crowded and rough. Energies are electronic, with no zero-point energy unless they say so. The slab is Ru96, with its lowest 48 atoms held, in a cell of 1.59 nm² by 27.5 Å, with a dipole correction. Its k-mesh is 2×2 shifted for structures and 2×2 shifted for energies, which are extrapolated from a Gaussian smearing of 0.2 eV. Each energy had a search for lower electronic states. rev-vdW-DF2's also tested for a magnet, and the other methods have spin only where it found one. Wavenumbers are with the slab held still, so by the reduced mass the stretch of a bond to one of its atoms is too low, by up to about half where that atom is much the lighter. Reactants and products are each at their lowest found, and apart, from runs that aren't among those timed here. For a metal complex that any cycle doses, a whole silane, H2, O2, O3 and N2O, that is only among the forms in which it lands from the gas. Atoms count as bonded within 1.22 times the sum of their covalent radii plus 0.1 Å, and hollows of different stacking aren't told apart.", "search": "The learned potential PET-MAD began 64 scans, and refined the lowest. Another learned potential climbed from 32 copies of the lowest tops. A second search began from a low pose of Ru(acac)2(CO)2* that DFT had relaxed. DFT tried 3 of the lowest paths, and a lower one may exist. Moves between sites and conformers are taken to be faster than the step. One calculator jumped between all these structures, which is the likely cause of any warning on its trajectory's energy.", "known_errors": ["Against 15 barriers of small molecules on Ru, Rh, Ir and NiAl, derived from measurements (three are those of functionals that match molecular beams, one of them RPBE), the mean absolute error was 0.41 eV (46% of the mean size) in rev-vdW-DF2, 0.50 (55%) in r²SCAN+rVV10, 0.35 (39%) in optB88-vdW and 0.16 (18%) in RPBE. On average rev-vdW-DF2 put the 7 from the gas 0.56 eV (77%) too low, the 5 splittings on the surface 0.29 eV (31%) too low and the 3 recombinations 0.28 eV (22%) too high. In rev-vdW-DF2, 29 differences between them of over 0.2 eV (0.87 on average) were 58% off, and 86% had the right sign. So rev-vdW-DF2 missed our pass mark (0.2 eV and 25%, with differences under 50% off and 85% right in sign). RPBE met it. Trends between faces are barely tested. No measured case had a halogen, a precursor or a large ligand, or was on Mo or a silicide.", "In all 26 whole reactions that were checked against tabulated enthalpies (of metal halides, carbonyls and RuO₄), all four methods put the way from the gaseous precursor to the film too far uphill, by a mean 1.6 to 1.9 eV a molecule (47% to 57% of the mean size). Their spread doesn't show this error, and how it's shared among the steps is unknown.", "A random 162 steps were searched again on PET-MAD alone, about three times as hard and from another seed. In rev-vdW-DF2 its top was over 0.1 eV lower (about 14% of a typical barrier) in 24, and that much higher in 11. Only 10 of the lower ones were converged saddles that lead to the products, and those were at most 0.5 eV lower.", "As a test of the program alone, VASP made r²SCAN+rVV10 single points on the same structures for 1099 steps of smaller fragments without spin. Its barriers differed from our DFT code's by a mean 0.004 eV (0.6% of their mean size), and by at most 0.03."], "outcome": "On the lowest proposed path DFT couldn't converge this step's saddle, so the barrier is only an estimate, which may be too high or too low. The top is no stationary point: DFT relaxed it with its reacting coordinates held where PET-MAD's path was highest, and with springs on any other bond within the adsorbate that was about to part. Its distances from the slab were held too, as a first relaxation slid away from that point or was otherwise unsound. ", "reaction_energy_eV": {"rev-vdW-DF2": -0.41, "r²SCAN+rVV10": -0.21, "optB88-vdW": -0.44, "RPBE": -0.89, "range": "0.68 eV, 139% of their mean size (0.23 eV without RPBE)", "signs": "agree"}, "in_rev-vdW-DF2": {"apart": {"Ru(acac)2(CO)2*": "Ru to 4 Ru; C to 1 Ru (×6); H to 1 Ru (×2); O to 1 Ru (×4); C to 2 Ru", "H*": "H to 3 Ru", "Ru(acac)(CO)2*": "Ru to 4 Ru; H to 1 Ru; C to 1 Ru (×4); O to 1 Ru", "Hacac*": "C to 1 Ru (×2); O to 1 Ru (×2); C to 2 Ru"}, "at_the_top": {"bonds_to_the_slab_Å": {"Ru1–Ru(s)": [2.78, 2.82, 3.02, 3.06], "C8–Ru(s)": [2.24], "C10–Ru(s)": [2.2], "O15–Ru(s)": [2.07, 2.17], "C20–Ru(s)": [2.13], "O21–Ru(s)": [2.12], "C22–Ru(s)": [2.21], "C24–Ru(s)": [2.23], "O29–Ru(s)": [2.06], "C30–Ru(s)": [2.04], "H34–Ru(s)": [1.91]}, "own_bonds_Å": {"C2–C6": 1.5, "Ru1–O7": 2.26, "C6–O7": 1.34, "C6–C8": 1.42, "C8–C10": 1.49, "C10–C11": 1.53, "C10–O15": 1.41, "C16–C20": 1.51, "Ru1–O21": 2.03, "C20–O21": 1.4, "C20–C22": 1.45, "C22–C24": 1.47, "C24–C25": 1.52, "Ru1–O29": 2.24, "C24–O29": 1.39, "Ru1–C30": 2.04, "C30–O31": 1.19, "Ru1–C32": 1.88, "C32–O33": 1.16, "O7–H34": 1.26}, "bader_charge_e": -1.56, "bader_charges_e": {"Ru1": 0.89, "C2": -0.0, "C6": 0.56, "O7": -1.05, "C8": -0.12, "C10": 0.37, "C11": 0.01, "O15": -0.97, "C16": 0.03, "C20": 0.39, "O21": -0.99, "C22": -0.13, "C24": 0.41, "C25": 0.02, "O29": -1.02, "C30": 0.72, "O31": -1.11, "C32": 0.92, "O33": -1.11}, "work_function_eV": {"clean": 5.2, "with_it": 4.58}, "d_band_centre_of_the_bonded_atoms_when_clean_eV": -1.38, "largest_move_of_a_slab_atom_Å": 0.15, "wavenumbers_cm-1": "1141i 35 52 58 72 76 94 106 112 125 138 145 154 158 167 185 192 195 207 214 230 240 247 259 266 271 306 319 343 357 378 379 393 396 406 422 436 452 473 482 497 520 522 532 560 565 651 651 776 783 812 820 855 859 867 913 933 959 982 983 993 995 996 1003 1035 1047 1123 1147 1187 1189 1231 1324 1333 1339 1346 1348 1381 1385 1400 1409 1412 1415 1418 1420 1422 1435 1728 1940 2796 2898 2906 2907 2926 2969 2983 2987 3006 3021 3022 3027 3029 3045"}}, "notes": ["Whatever has over nine atoms other than H is in a wider cell than the rest. Each energy is taken against its own cell's clean slab."], "run_times": ["a search for a fragment's poses with the learned potential PET-MAD (129 atoms): 2,880 s on 16 vCPUs (AMD EPYC).", "a search for a step's saddles with the learned potential PET-MAD, 2 runs (130 atoms): 5,472 to 6,851 s each on 16 vCPUs (AMD EPYC).", "rev-vdW-DF2 search for a saddle and its ends in our DFT code, with the learned potential PET-MAD choosing the steps, 2 runs (130 atoms): 6,486 to 19,520 s each on 16 vCPUs (AMD EPYC, Intel Xeon).", "rev-vdW-DF2 relaxation of a slab in our DFT code (96 atoms): 107 s on 16 vCPUs (Intel Xeon).", "rev-vdW-DF2 single point on a slab in our DFT code, with a search for lower electronic states, 3 runs (96 to 130 atoms): 41 to 809 s each on 16 vCPUs (AMD EPYC, Intel Xeon).", "r²SCAN+rVV10 single point on a slab in our DFT code, with a search for lower electronic states, 2 runs (96 to 130 atoms): 284 to 336 s each on 16 vCPUs (AMD EPYC).", "optB88-vdW single point on a slab in our DFT code, with a search for lower electronic states, 2 runs (96 to 130 atoms): 58 to 67 s each on 16 vCPUs (AMD EPYC).", "RPBE single point on a slab in our DFT code, with a search for lower electronic states, 2 runs (96 to 130 atoms): 48 to 128 s each on 16 vCPUs (AMD EPYC, Intel Xeon).", "searches for saddles and their ends with a learned potential, and not DFT (130 atoms): 34 s on one shared H100.", "rev-vdW-DF2 relaxation of a held top in our DFT code, with the learned potential PET-MAD choosing the steps, 2 runs (130 atoms): 145 to 204 s each on 16 vCPUs (AMD EPYC).", "rev-vdW-DF2 force constants of an adsorbate by finite differences in our DFT code, 6 runs (130 atoms): 1,288 to 1,747 s each on 16 vCPUs (AMD EPYC, Intel Xeon)."]}